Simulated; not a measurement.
{"formula": "LaZnSn", "space_group": "P6_3/mmc", "property": "electron–phonon coupling and superconductivity", "method": {"name": "Harmonic phonons and their coupling to the electrons by linear response in r²SCAN, without spin–orbit coupling, and then the isotropic Eliashberg equations, with an assumed μ* of 0.13, the conventional value (arXiv:cond-mat/9604124), which we take at the phonons' root mean square energy", "program": "dft", "known_error": "In our tests on 39 superconductors it gave 0.3 to 5.5 times the measured transition temperature, and typically 1.3 times, on 20 its λ was typically 1.5 times the value inferred from experiment, and a few metals that hardly superconduct, or don't, got transitions of up to 12 K."}, "notes": ["The mesh of phonons stands for a supercell 14 Å wide. The electrons' smearing of 0.4 eV, with which the phonons were calculated, can hide a weak charge-density wave. For the sums over the Fermi surface, the phonons and their coupling were interpolated onto a much denser mesh.", "A transition temperature of zero means that none was found down to 0.1 K."], "caution": "Some of these results are doubtful; see the notes after them.", "structure": {"cell": {"a": 4.581, "c": 17.359}, "sites": [["La", "2a", 0, 0, 0], ["La", "2b", 0, 0, 0.25], ["Zn", "4f", "1/3", "2/3", 0.1557], ["Sn", "4f", "1/3", "2/3", 0.617]], "relaxed_in": "r²SCAN", "starting_structure": "a calculated one from the Materials Project"}, "values": {"electron_phonon_coupling_lambda": 0.11, "lambda_by_the_element_that_moves": {"La": 0.04, "Zn": 0.03, "Sn": 0.04}, "three_lowest_branches_share_of_lambda_percent": 13, "most_strongly_coupled_share_of_the_zone_that_gives_half_of_lambda_percent": 22, "superconducting_temperature_K": 0.0, "superconducting_temperature_at_other_mu_star_K": {"0.10": 0, "0.16": 0}, "superconducting_temperature_anisotropic_K": 0.0, "sommerfeld_coefficient_with_phonon_enhancement_mJ_per_K2_per_mol_of_formula_units": 1.2, "states_of_both_spins_at_fermi_level_per_eV_per_atom": 0.15, "plasma_energy_eV": 1.5, "root_mean_square_fermi_speed_1e6_m_per_s": 0.4, "coupling_weighted_logarithmic_mean_phonon_energy_meV": 12, "coupling_weighted_root_mean_square_phonon_energy_meV": 14, "lambda_times_mean_square_phonon_energy_meV2": 21, "phonon_energy_below_which_half_of_lambda_lies_meV": 13, "highest_phonon_energy_meV": 23}, "ground_state": {"method": "r²SCAN", "program": "dft", "energy_above_hull_meV_per_atom": 0, "magnetic_order": "none"}, "notes_on_the_results": {"notes": ["With an eighth of the points on the mesh for the Fermi surface, λ comes out within 1%. The full mesh's density of states is within 3% of the converged one. The phonons' own mesh wasn't refined. The phonons were calculated directly at none of the wavevectors that would double the primitive cell, so an instability there could be missed."]}, "run_times": {"this_property": ["r²SCAN single point, 2 runs (12 atoms): 8 s (50 k-points) and 19 s (363 k-points) on 4 vCPUs (AMD EPYC).", "r²SCAN relaxation (12 atoms, 192 k-points, 2 steps): 5 s on 16 vCPUs (AMD EPYC).", "r²SCAN DFPT electron–phonon coupling with its ground state, Boltzmann resistivity and Eliashberg equations (12 atoms, 72 k-points, 9-point q-mesh, 1,944-point fine k- and q-mesh): 39 min on 60 vCPUs (Intel Xeon).", "Together these used 39 vCPU-hours."]}}